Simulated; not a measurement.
{"formula": "LaGaIrO6", "space_group": "P-31c", "property": "relaxed structure and formation energy", "method": {"name": "r²SCAN", "program": "dft", "known_error": "On oxides and halides in our tests, it missed measured formation enthalpies by 0.07 eV per atom and volumes by 1% on average. Its competing phases and elements may have used any of our builds. Put on one zero, their energies agreed within 0.13 meV per atom in nine of ten, but about one magnetic run in fifty ended in another state."}, "notes": ["A learned potential took the relaxation's first steps, and DFT finished it. No distortion of lower symmetry was looked for, except any that an order of spins or orbitals brings, so the crystal may be unstable against one.", "The values with spin–orbit coupling rest on a further run, with no atom moved and the spins started along c. All the others leave it out.", "The hull is built from a list of measured and predicted phases of these elements, in the same method. Most of those were relaxed by a learned potential and then loosely by DFT, which in a few left the potential's cell as it was.", "In our tests the cohesive energies of 22 transition metals missed by 0.4 eV per atom on average, and a compound carries its elements' errors in proportion.", "Our list of phases has no other structure of this formula, so none was compared.", "Its gap is called direct or indirect in the zone of the magnetic cell, which is twice as large as the crystal's primitive cell and folds its bands.", "The magnetic orders were compared without spin–orbit coupling, which is strong on Ir, and can change which is lowest.", "r²SCAN can choose the wrong magnetic order, or give one to a crystal that really has none."], "caution": "Some of these results are doubtful; see the notes after them.", "values": {"formation_energy_eV_per_atom": -1.967, "energy_above_hull_meV_per_atom": 11, "cohesive_energy_eV_per_atom": 5.4, "band_gap_eV": 0.63, "gap_is_direct": false, "least_direct_gap_eV": 0.82, "density_g_per_cm3": 6.91, "volume_Å3_per_atom": 13.26, "magnetic_order": "antiferromagnetic", "net_moment_μB_per_formula_unit": 0.0, "formation_energy_with_spin_orbit_eV_per_atom": -1.977, "band_gap_with_spin_orbit_eV": 0.62, "dimensions_of_bonding": 3, "is_polar": false, "nearest_neighbours_Å": {"Ir–O": 1.93, "Ga–O": 1.98, "La–O": 2.44}, "neighbours": {"La": "6 O at 2.44 Å [LaO₆ octahedron, angles 85 to 95°]", "Ga": "6 O at 1.98 Å [GaO₆ octahedron, angles 79 to 95°]", "Ir": "6 O at 1.93 Å [IrO₆ octahedron, angles 82 to 95°]", "O": "1 Ir at 1.93 Å, 1 Ga at 1.98 Å (Ir–O–Ga 99°) and 1 La at 2.44 Å"}, "shortest_distances_of_other_pairs_Å": {"Ga–Ir": 2.98, "La–Ga": 3.95, "La–Ir": 3.95}, "lowest_mixture_of_other_formulas": [{"formula": "La2IrO6", "space_group": "P2_1/c", "share_of_atoms": 0.5, "formation_energy_eV_per_atom": -2.475, "structure_is_from": "Alexandria"}, {"formula": "GaIrO4", "space_group": "P2_1/c", "share_of_atoms": 0.333, "formation_energy_eV_per_atom": -1.35, "structure_is_from": "OQMD"}, {"formula": "Ga2O3", "space_group": "C2/m", "share_of_atoms": 0.139, "formation_energy_eV_per_atom": -2.087, "structure_is_from": "the Materials Project"}, {"formula": "O2", "space_group": "C2/m", "share_of_atoms": 0.028, "formation_energy_eV_per_atom": -0.028, "structure_is_from": "the Materials Project"}], "energy_above_that_mixture_meV_per_atom": 11}, "structure": {"cell": {"a": 5.153, "c": 10.382}, "sites": [["La", "2b", 0, 0, 0], ["Ga", "2c", "1/3", "2/3", 0.25], ["Ir", "2d", "2/3", "1/3", 0.25], ["O", "12i", 0.0078, 0.3747, 0.6465]], "relaxed_in": "r²SCAN", "before_relaxation": {"source": "a calculated one from the Alexandria database", "space_group": "P-31c", "cell": {"a": 5.222, "c": 10.388}, "sites": [["La", "2b", 0, 0, 0], ["Ga", "2c", "1/3", "2/3", 0.25], ["Ir", "2d", "2/3", "1/3", 0.25], ["O", "12i", 0.0078, 0.3733, 0.6451]]}}, "notes_on_the_results": {"notes": ["Through its 6 O, La shares corners with 6 Ga and 6 Ir. Through its 6 O, Ga shares edges with 3 Ir, and corners with 6 La. Through its 6 O, Ir shares edges with 3 Ga, and corners with 6 La.", "The formation energy is relative to double hcp La, α-Ga, fcc Ir and O₂ molecules.", "The magnetic order is undecided, since the states that were compared may fill their orbitals differently.", "Without a U, the gap in r²SCAN of a compound with moments on an open d shell can be several times too narrow."]}, "run_times": {"relaxation_and_ground_state": ["The learned potential PET-MAD, first guess at the structure, which DFT may not use (18 atoms): 17 s on 4 vCPUs (Intel Xeon).", "r²SCAN single point, 5 runs (18 atoms): from 10 s (108 k-points, light settings) to 23 s (108 k-points, spin-polarised, light settings) on 4 vCPUs (AMD EPYC), summing to 76 s.", "r²SCAN single point, 7 runs (spin-polarised): from 8 s (36 atoms, 48 k-points, light settings) to 25 s (36 atoms, 90 k-points) on 16 vCPUs (AMD EPYC), summing to 94 s.", "r²SCAN relaxation, 2 runs (spin-polarised, 5 steps): 10 s (18 atoms, 108 k-points) and 28 s (36 atoms, 54 k-points) on 16 vCPUs (AMD EPYC).", "r²SCAN single point with band energies, 4 runs (36 atoms, spin-polarised): from 18 s (36 k-points, bands at 14 k-points) to 87 s (90 k-points, bands at 121 k-points) on 16 vCPUs (AMD EPYC), summing to 2.9 min.", "r²SCAN+SOC single point with band energies (36 atoms, 36 k-points, bands at 14 k-points): 6.2 min on 16 vCPUs (AMD EPYC).", "Together these used 3.1 vCPU-hours."]}}